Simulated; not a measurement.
{"formula": "YBiF6", "space_group": "Fm-3m", "property": "refractive index and optical absorption", "method": {"name": "r²SCAN by independent particles, moved to HSE06's gap, without excitons, local fields, phonons or spin–orbit coupling", "program": "dft", "known_error": "In our tests on 54 crystals with direct gaps over 1.2 eV, it missed the refractive index measured below the gap by 3% on average, while Abbe numbers were about a quarter too high, and absorption near the edge was often only half the measured."}, "notes": ["The onsets share the error of HSE06's gap. In our tests on 56 compounds of Tl, Pb or Bi, HSE06 without spin–orbit coupling missed the measured gap by 0.5 eV on average, and was usually too wide.", "The remaining notes are on the crystal's structure and ground state.", "Without spin–orbit coupling, the gap in r²SCAN of a compound of Pb, Bi or Po can be far wider than the real one, as it is in PbTe and Bi₂Te₃.", "With spin–orbit coupling a gap in r²SCAN is usually too narrow, so it needn't be nearer the real one than the gap without."], "caution": "Some of these results are doubtful; see the notes after them.", "structure": {"cell": {"a": 8.882}, "sites": [["Y", "4a", 0, 0, 0], ["Bi", "4b", 0.5, 0.5, 0.5], ["F", "24e", 0.245, 0, 0]], "relaxed_in": "r²SCAN", "starting_structure": "a calculated one from the Alexandria database"}, "values": {"refractive_index_at_long_wavelengths": 1.46, "electronic_permittivity": 2.14, "refractive_index_at_589_nm": 1.48, "abbe_number": 47, "onset_of_direct_absorption_at_1_per_μm_eV": 6.93, "onset_above_band_gap_eV": 0.0, "onset_of_direct_absorption_at_10_per_μm_eV": 7.13, "direct_absorption_at_589_nm_per_μm": 0, "efficiency_of_an_ideal_solar_cell_0.5_μm_thick_by_direct_absorption_percent": 0.0}, "ground_state": {"method": "r²SCAN", "program": "dft", "energy_above_hull_meV_per_atom": 117, "magnetic_order": "none"}, "notes_on_the_results": {"notes": ["Every transition is moved up by 0.88 eV, which makes the least direct gap 6.93 eV, as in HSE06. That is also its band gap.", "The transition across r²SCAN's least direct gap, at L, is allowed: its Kane energy 2|p|²/m is 1.98 eV, as a mean over polarisations.", "Up to 14 eV, the mean ε₂, smoothed, has 6 peaks, of which the lowest in energy and the most prominent are 3.8 at 7.8 eV, 2.3 at 9.5 eV, 2.9 at 10.0 eV and 3.2 at 11.0 eV.", "Spin–orbit coupling, which is left out, narrows the least direct gap by 1.24 eV, and may move the onsets by as much.", "The remaining notes are on the crystal's structure and ground state.", "The crystal's relaxation began in space group R-3 with 8 atoms in the primitive cell, and ended within 0.03 Å of the higher symmetry of space group Fm-3m."]}, "run_times": {"this_property": ["HSE06 single point with band energies (8 atoms, 3×3×3 k-mesh, bands at 3 k-points): 9 s on 16 vCPUs (AMD EPYC).", "r²SCAN single point with independent-particle optics, 2 runs (8 atoms, 98 k-points): 10 s (1 k-point for the optics, 27 empty bands) and 1.8 min (42 empty bands) on 4 vCPUs (AMD EPYC).", "Together these used 10 vCPU-minutes."]}}